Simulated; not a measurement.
{"formula": "In7Te10", "space_group": "R32", "property": "band gap under pressure", "method": {"name": "r²SCAN+rVV10, from cells of slightly less and more volume with the shape and atoms relaxed, at 0 K", "program": "dft", "known_error": "In our tests of r²SCAN on nine mostly stiff crystals without moments, the gap's dE/d ln V was on average 1.0 eV from the measured one and its dE/dP 7 meV per GPa, though a soft crystal's error per GPa can be many times that."}, "notes": ["The slopes leave out spin–orbit coupling, which can change them.", "The remaining notes are on the crystal's structure and ground state.", "The gap in r²SCAN+rVV10 is typically 20 to 30% too narrow, by our tests.", "With spin–orbit coupling a gap in r²SCAN+rVV10 is usually too narrow, so it needn't be nearer the real one than the gap without."], "caution": "Some of these results are doubtful; see the notes after them.", "values": {"gap_slope_with_pressure_meV_per_GPa": 15.5, "gap_slope_with_log_volume_eV": -0.31, "least_direct_gap_slope_with_log_volume_eV": -0.35, "hydrostatic_bulk_modulus_GPa": 20.0}, "structure": {"cell": {"a": 14.998, "c": 19.016}, "sites": [["In", "6c", 0, 0, 0.073], ["In", "18f", -0.001, 0.5789, 0.2512], ["In", "18f", 0.0833, 0.8884, 0.2699], ["Te", "6c", 0, 0, 0.3362], ["Te", "9d", 0.402, 0, 0], ["Te", "9e", 0.8366, 0, 0.5], ["Te", "18f", 0.0297, 0.5642, 0.398], ["Te", "18f", 0.0444, 0.1933, 0.1299]], "relaxed_in": "r²SCAN+rVV10", "starting_structure": "a measured one from the Crystallography Open Database"}, "ground_state": {"method": "r²SCAN+rVV10", "program": "dft", "energy_above_hull_meV_per_atom": 0, "band_gap_eV": 1.35, "band_gap_with_spin_orbit_eV": 1.24, "magnetic_order": "none"}, "notes_on_the_results": {"notes": ["With 2% less and more volume (steps of 0.02 in ln V), and the shape and atoms relaxed, the pressure changes by +0.43 and −0.37 GPa, which is a bulk modulus of 20.0 GPa. Each 1% of volume changes a by 0.39% and c by 0.22%.", "The r²SCAN+rVV10 gap changes by +5 meV when squeezed and by −7 meV when stretched, so dE/d ln V is −0.31 eV and dE/dP is 15.5 meV per GPa.", "The least direct gap changes by +6 meV when squeezed and by −8 meV when stretched, so its dE/d ln V is −0.35 eV and its dE/dP is 17.4 meV per GPa.", "A slope of under 1 eV in the volume is within the method's error, so even its sign is unsure.", "The remaining notes are on the crystal's structure and ground state.", "The ground state's band edges weren't searched for again with spin–orbit coupling, so its gap with that may be too wide."]}, "run_times": {"this_property": ["r²SCAN+rVV10 relaxation in a fixed cell, 5 runs (34 atoms, 32 k-points): from 25 s (1 step) to 2.5 min (5 steps) on 16 vCPUs, summing to 5.5 min.", "r²SCAN+rVV10 single point with band energies, 3 runs (34 atoms, 3×3×3 k-mesh): from 49 s to 55 s (both of those: bands at 24 k-points) on 16 vCPUs (AMD EPYC), summing to 2.6 min.", "Together these used 2.1 vCPU-hours."]}}